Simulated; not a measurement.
{"formula": "ZrP2O6F2", "space_group": "P-3m1", "property": "Seebeck coefficient against doping and temperature", "of": {"carriers": "holes"}, "method": {"name": "Boltzmann equation at a constant relaxation time, on HSE06's bands with spin–orbit coupling, as our own script fitted them to its levels and r²SCAN's", "program": "The DFT code and BoltzTraP2 26.3.1", "known_error": "In our only tests with gaps over 1 eV in r²SCAN, on three oxides and TiCoSb, whose gaps reach 2.2 eV, it fell short of all 14 measured coefficients, typically by a third."}, "notes": ["BoltzTraP2 interpolated the bands from 54 k-points that symmetry leaves distinct, and misses further points near the edges by about 1 meV.", "Each mass is that of one parabolic band with as many holes and the same conductivity or Seebeck coefficient.", "While one sign of carrier conducts, the coefficient depends on how the relaxation time changes with energy, and not on its length. The second set of values has scattering in proportion to the density of states, which in doped crystals missed measurements by more, nearly always falling short, and sometimes had the wrong sign.", "The highest power factor is sought among the dopings of 10¹⁷ to 10²¹ per cm³ that give the coefficient the carriers' own sign, and leave the Fermi level within 0.5 eV of the gap.", "Doping only moves the Fermi level in the static crystal's bands, which is crude at 10²¹ per cm³. Phonon drag and polarons are left out, and whether the crystal can be so doped or so heated isn't calculated.", "The remaining notes are on the crystal's structure and ground state.", "The gap in r²SCAN+rVV10 is typically 20 to 30% too narrow, by our tests."], "caution": "Some of these results are doubtful; see the notes after them.", "values": {"net_doping_per_cm3": [1e+18, 1e+19, 1e+20, 1e+21], "seebeck_coefficient_microvolt_per_K": {"300 K": [646, 448, 253, 75], "600 K": [713, 514, 317, 124], "900 K": [749, 550, 352, 157]}, "seebeck_coefficient_with_scattering_by_density_of_states_microvolt_per_K": {"300 K": [610, 412, 223, 65], "600 K": [689, 491, 294, 104], "900 K": [723, 525, 327, 129]}, "seebeck_coefficient_by_axis_microvolt_per_K": {"a": {"300 K": [648, 450, 254, 75], "600 K": [714, 515, 317, 124], "900 K": [749, 551, 353, 157]}, "c": {"300 K": [575, 377, 180, 10], "600 K": [636, 438, 239, 49], "900 K": [682, 484, 287, 104]}}, "conductivity_over_relaxation_time_1e18_per_ohm_m_s": {"300 K": [0.012, 0.12, 1.2, 11], "600 K": [0.011, 0.11, 1.1, 10], "900 K": [0.0097, 0.097, 0.96, 8.8]}, "conductivity_over_relaxation_time_by_axis_1e18_per_ohm_m_s": {"a": {"300 K": [0.018, 0.18, 1.8, 16], "600 K": [0.016, 0.16, 1.6, 15], "900 K": [0.014, 0.14, 1.4, 13]}, "c": {"300 K": [0.00064, 0.0063, 0.055, 0.19], "600 K": [0.00032, 0.0032, 0.029, 0.15], "900 K": [0.0002, 0.002, 0.019, 0.12]}}, "fermi_level_below_the_valence_band_top_eV": {"300 K": [-0.13, -0.07, -0.01, 0.1], "600 K": [-0.32, -0.2, -0.07, 0.09], "900 K": [-0.52, -0.34, -0.16, 0.06]}, "conductivity_mass_in_electron_masses": {"300 K": [2.3, 2.3, 2.3, 2.6], "600 K": [2.6, 2.6, 2.6, 2.8], "900 K": [2.9, 2.9, 2.9, 3.2]}, "seebeck_mass_in_electron_masses": {"300 K": [3.3, 3.3, 3.2, 2.6], "600 K": [2.7, 2.7, 2.7, 2.4], "900 K": [2.4, 2.4, 2.4, 2.2]}, "highest_power_factor_over_relaxation_time_1e10_W_per_m_K2_s": {"300 K": 9.4, "600 K": 17, "900 K": 22}, "doping_at_that_power_factor_per_cm3": {"300 K": 3e+20, "600 K": 5e+20, "900 K": 7e+20}, "seebeck_coefficient_at_that_power_factor_microvolt_per_K": {"300 K": 162, "600 K": 174, "900 K": 182}, "gap_of_these_bands_eV": 6.0}, "structure": {"cell": {"a": 5.464, "c": 5.695}, "sites": [["Zr", "1a", 0, 0, 0], ["P", "2d", "1/3", "2/3", 0.2771], ["O", "6i", 0.1796, 0.8204, 0.2067], ["F", "2d", "1/3", "2/3", 0.549]], "relaxed_in": "r²SCAN+rVV10", "starting_structure": "a calculated one, made by putting other elements into a structure from the Materials Project or the Crystallography Open Database and relaxing it with the learned potential PET-OMat"}, "ground_state": {"method": "r²SCAN+rVV10", "program": "dft", "energy_above_hull_meV_per_atom": 0, "magnetic_order": "none"}, "notes_on_the_results": {"notes": ["The bands are r²SCAN's, corrected by a fit to HSE06's own levels at 46 k-points. Near the edges the fit misses a point that is left out of it by about 1 meV, on average.", "The bands have a gap of 6.00 eV, against a gap of 4.81 eV in r²SCAN with spin–orbit coupling.", "Within 0.3 eV of their top, the valence bands have maxima at Γ (one valley).", "The values without an axis are for grains of all orientations side by side. It can conduct under 5% as well along c as it does at best, so the coefficient there is of little use.", "The remaining notes are on the crystal's structure and ground state.", "The crystal's relaxation moved far from the starting structure."]}, "run_times": {"this_property": ["r²SCAN single point, 2 runs (11 atoms): 6 s (72 k-points) and 8 s (336 k-points) on 4 vCPUs (AMD EPYC).", "r²SCAN single point with band energies, 2 runs (11 atoms, 72 k-points): 6 s (bands at 3 k-points) and 7 s (bands at 74 k-points) on 4 vCPUs (AMD EPYC).", "r²SCAN+SOC single point with band energies, 3 runs (11 atoms, 72 k-points): from 8 s (bands at 12 k-points) to 16 s (bands at 42 k-points) on 16 vCPUs (Intel Xeon), summing to 35 s.", "Gaussian-process model of a hybrid's correction to the bands, 3 runs: 1 s each on 4 vCPUs (AMD EPYC), summing to 3 s.", "HSE06+SOC single point with band energies, 2 runs (11 atoms, 48 k-points, light settings): 1.7 min (bands at 15 k-points) and 2.4 min (bands at 19 k-points) on 16 vCPUs (Intel Xeon).", "BoltzTraP2, band interpolation and Boltzmann transport (11 atoms, 9 bands, 54 irreducible k-points): 6 s on 4 vCPUs (AMD EPYC).", "BoltzTraP2, band interpolation and search for valleys (11 atoms, 9 bands, 54 irreducible k-points): 2 s on 4 vCPUs (AMD EPYC).", "Together these used 76 vCPU-minutes."]}}